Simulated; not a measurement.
{"formula": "Na4HgP2", "space_group": "R-3m", "property": "point defect", "of": {"defect": "interstitial Hg"}, "method": {"name": "HSE06 supercell at one k-point, with the atoms held where r²SCAN+rVV10 left them after a search in PBEsol, and corrected for its size", "program": "VASP 6.6.1, with our DFT code for the band gap and the permittivities, our DFT code for the step to the valence-band top, and pydefect 0.10.1 for the correction", "known_error": "This sort of defect wasn't checked systematically, but donors' levels deeper than 0.1 eV were 0.3 eV from measured ones on average, and anion vacancies' 0.5 eV. Any check of this hybrid's levels against measurement, here or in the notes, used r²SCAN's step from the supercell's highest filled level to the valence-band top. None was repeated with the hybrid's own step, which is used here. That step is calculated in our DFT code, and is taken to be the same in VASP."}, "notes": ["Charges from +2 to −2 were calculated, in a supercell of 56 atoms whose images lie 9.9 Å apart. There, at one mean-value k-point, away from Γ, VASP relaxed eleven defect structures with PBEsol, and then, with r²SCAN+rVV10, the best at each charge that the defect held. A relaxation stops, often at its first step in the second functional, once it is predicted to gain under 4 meV more in the first or 8 meV in the second, and that gain is counted. One that runs out of steps may have up to 50 meV left. The size correction (after Kumagai and Oba) uses a static permittivity of 6.9 to 11.9 by axis.", "The remaining notes are on the crystal's structure and ground state.", "Without spin–orbit coupling, a narrow gap in r²SCAN+rVV10 of a compound of Sb, Te, Hg or Tl can be too wide as well as too narrow."], "caution": "Some of these results are doubtful; see the notes after them.", "structure": {"cell": {"a": 4.949, "c": 25.442}, "sites": [["Na", "6c", 0, 0, 0.2066], ["Na", "6c", 0, 0, 0.4019], ["Hg", "3a", 0, 0, 0], ["P", "6c", 0, 0, 0.0937]], "relaxed_in": "r²SCAN+rVV10", "starting_structure": "a measured one from the Crystallography Open Database"}, "values": {"host_band_gap_eV": 1.58, "stable_charges": [2, 0], "transition_levels": [{"charges": "+2/0", "above_valence_band_eV": 0.33, "below_conduction_band_eV": 1.25}]}, "ground_state": {"method": "r²SCAN+rVV10", "program": "our DFT code", "energy_above_hull_meV_per_atom": 0, "magnetic_order": "none"}, "notes_on_the_results": {"notes": ["VASP then ran HSE06 on three of the defect's structures and on the perfect cell, with the atoms held. Those are the states that were stable in r²SCAN or might become so, and the hybrid hasn't tested any other charge. The valence-band top is the perfect cell's highest level, moved by HSE06's own step from its k-point to the true top, and the gap of 1.6 eV is HSE06's by our DFT code. These values leave out spin–orbit coupling, which narrows the ground state's gap by 0.06 eV. The step from the perfect cell's highest filled level to the valence-band top is 0.16 eV, by two HSE06 runs in our DFT code on r²SCAN+rVV10's structures: the perfect supercell at its one k-point, and the crystal's own cell on a k-mesh. Having only one k-point shifts that level, usually downwards through the exact exchange, and counting the step from it cancels that error.", "As the Fermi level rises through the gap, the defect's charge goes from +2 to 0. (+2/0) lies 0.33 eV above the valence-band top and 1.25 eV below the conduction-band bottom. It takes more than one electron at once (negative U), and there the charge +1 lies 0.27 eV higher. No negative state was found to be stable in the gap.", "Counting from the valence-band top, the study from r²SCAN+rVV10's energies, in the same gap, has (+2/0) at 0.22 eV.", "At a charge of +2, it has 3 P at 2.55 to 2.72 Å and 1 Na at 2.95 Å, and one Na atom has moved 2.6 Å away from it. At a charge of 0, it has 8 Na at 2.89 to 3.08 Å and 6 P at 3.38 to 3.46 Å.", "Only its likeliest places were calculated, so a lower one may have been missed. At a charge of +2 it has pushed one Na so far that it may have taken that atom's site, and left that atom as the interstitial. The two may then cost less apart. Only the nearest neighbours are listed, so longer bonds may be left out."]}, "run_times": {"this_property": ["Our DFT code, r²SCAN single point, 2 runs (7 atoms): 5 s (50 k-points) and 8 s (256 k-points) on 4 vCPUs (AMD EPYC).", "Our DFT code, r²SCAN single point with band energies, 4 runs (7 atoms, 50 k-points): from 6 s (bands at 19 k-points) to 8 s (bands at 56 k-points) on 4 vCPUs (AMD EPYC), summing to 28 s.", "Our DFT code, HSE06 single point with band energies (7 atoms, 108 k-points, bands at 3 k-points): 36 s on 16 vCPUs (Intel Xeon).", "Our DFT code, r²SCAN single point with band energies (7 atoms, 108 k-points, bands at 4 k-points): 7 s on 4 vCPUs (Intel Xeon).", "Our DFT code, r²SCAN DFPT Γ-point phonons, permittivity and Born charges with their ground state (7 atoms, 108 k-points, further k-points of its own for the field's response): 50 s on 16 vCPUs (Intel Xeon).", "pydefect, finite-size charge corrections, 13 runs: 2 to 3 s each on 4 vCPUs, summing to 27 s.", "Our DFT code, HSE06 single point of the perfect supercell for the step to the valence-band top (56 atoms, 1 k-point): 33 s on 16 vCPUs (Intel Xeon).", "Our DFT code, HSE06 single point with band edges for the step to the valence-band top (7 atoms, 108 k-points): 53 s on 16 vCPUs (Intel Xeon).", "Its runs, timed or not, include those on the perfect crystal, and the semilocal search for the defect's structures."]}}